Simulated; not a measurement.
{"formula": "ZnSiO3", "space_group": "Ibam", "property": "electronic permittivity and Born charges", "method": {"name": "HSE06 perturbation theory, with the ions held, on the structure from r²SCAN", "program": "dft", "known_error": "In our tests of HSE06 on 19 crystals without moments, the electronic permittivity was typically 2% from the measured one, and at worst 35% too low."}, "notes": ["The indices and the reflectance, at normal incidence, hold well below the gap and above the vibrations, and the polarisability is by Clausius and Mossotti's relation. A single permittivity is a mean over directions, and the single index and the reflectance follow from the mean electronic permittivity. The principal indices are listed lowest first, and the birefringence is their spread.", "Tensors have x along a and y in the plane of a and b, and a Born tensor is that of the atom at its site's listed position, with a row for each direction of the field. An element's sites are numbered in the structure's order.", "The structure's stability wasn't tested in HSE06.", "The remaining notes are on the crystal's structure and ground state.", "The gap in r²SCAN is typically 20 to 30% too narrow, by our tests."], "structure": {"cell": {"a": 9.385, "b": 9.628, "c": 5.469}, "sites": [["Zn", "8g", 0, 0.1887, 0.25], ["Si", "8j", 0.2085, 0.4179, 0], ["O", "8f", 0.3345, 0, 0.25], ["O", "8j", 0.1189, 0.2742, 0], ["O", "8j", 0.12, 0.8962, 0]], "relaxed_in": "r²SCAN", "starting_structure": "a calculated one from the Materials Project"}, "values": {"electronic_permittivity": 2.69, "refractive_index": 1.64, "principal_refractive_indices": [1.603, 1.635, 1.682], "birefringence": 0.079, "reflectance_below_the_gap": 0.059, "electronic_polarisability_Å3_per_formula_unit": 5.32, "electronic_permittivity_tensor": [[2.67, 0, 0], [0, 2.57, 0], [0, 0, 2.83]], "born_charges_e": [{"site": "Zn", "mean": 2.07, "tensor": [[2.06, 0, 0.02], [0, 1.78, 0], [0.01, 0, 2.36]]}, {"site": "Si", "mean": 3.37, "tensor": [[3.37, 0.47, 0], [-0.1, 3.25, 0], [0, 0, 3.49]]}, {"site": "O1", "mean": -1.83, "tensor": [[-1.28, 0, 0], [0, -1.69, -0.95], [0, -0.91, -2.53]]}, {"site": "O2", "mean": -1.8, "tensor": [[-1.79, -0.81, 0], [-0.73, -1.95, 0], [0, 0, -1.66]]}, {"site": "O3", "mean": -1.8, "tensor": [[-2.36, -0.29, 0], [-0.49, -1.39, 0], [0, 0, -1.66]]}]}, "measured": ["Measured on ZnSiO3 (amorphous): refractive index 1.65 (at 589 nm)."], "ground_state": {"method": "r²SCAN", "program": "dft", "energy_above_hull_meV_per_atom": 39, "magnetic_order": "none"}, "notes_on_the_results": {"notes": ["The remaining notes are on the crystal's structure and ground state.", "Another structure of this formula, a measured one (COD 2106565) in space group C2/c, lies 11 meV per atom below the crystal."]}, "run_times": {"this_property": ["HSE06 single point (20 atoms, 16 k-points): 12 s on 16 vCPUs (AMD EPYC).", "HSE06 DFPT permittivity and Born charges with their ground state (20 atoms, 16 k-points): 5.3 min on 16 vCPUs (AMD EPYC).", "Together these used 89 vCPU-minutes."]}}